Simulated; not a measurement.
{"property": "adsorption energy", "adsorbate": "TaF5", "adsorbate_name": "tantalum pentafluoride", "adsorbate_formula": "F5Ta", "surface": "Ru(0001), with a quarter layer of O in hcp hollows (2×2)", "series": ["Adsorption of compounds of Ta on Ru(0001), with a quarter layer of O in hcp hollows (2×2), changing the ligands", "Adsorption of TaF5 on the metals, nitrides and oxides that meet in selective deposition, changing the surface", "Adsorption of TaF5 on Ru(0001), changing how the surface is ended"], "definition": "The energy of the slab with one adsorbate, less those of the relaxed clean slab and the free adsorbate, so that a negative one means binding. It has no zero-point, thermal or spin–orbit term.", "method": "Plane-wave PAW DFT, with a dipole correction and Gaussian smearing of 0.2 eV, extrapolated to none. r²SCAN+rVV10 relaxed the slabs at a cutoff of 570 eV with a shifted 2×2 mesh, and their energies are single points with a shifted 3×3 mesh. rev-vdW-DF2 and vdW-DF2 each relaxed the lowest structure and its references again, with no search of its own (so a looser form may be lower in it) and with the slab scaled to its own lattice, at 510 eV (570 for vdW-DF2). The free adsorbate is in a box, at Γ with 0.01 eV of smearing. The DFT code's cutoffs are the middle of a smooth edge, and its single points have its search for lower electronic states. The slab's runs have no spin.", "slab": "The slab was cut from the bulk crystal, with 4 atomic layers. The lowest 2 are held at the bulk's places. Its cell has 64 Ru and 4 O, and one adsorbate on one side, which is 0.99 per nm².", "search": "The learned potential PET-MAD with D3 and another learned potential proposed poses from 208 starts and 48 further moves. DFT took a few steps in 10 trials, and went on to relax 3. The search was for the whole molecule, and didn't look for its reactions, whose products may lie much lower. Starts were put in contact, so a barrier may lie between the gas and a structure here.", "known_errors": "This sort of face wasn't checked against measurements. On others r²SCAN+rVV10 mostly bound small adsorbates too strongly, with mean errors of 23% for atoms, radicals and CO on bare metals, 31% for other molecules there and 41% on bare conducting compounds. Against the RPA on its own structures, on Cu, Ru, Mo and TiN, r²SCAN+rVV10 bound molecules more strongly by 0.42 eV on average (44%, in 38 cases), and atoms and radicals by 0.45 eV (12%, in 17). rev-vdW-DF2 did so by 21% and 13%. In 70 random cases, two searches that were at least as thorough as this one differed by over 0.05 eV in five (by up to 1.2 eV, or about 50%), and in a sixth only one of them found a minimum with the molecule whole. So a lower structure is missed in a few per cent or more. In 25 cases, 1.3 to 2 times the area moved the energy by 0.02 eV on average (1%), and 0.19 at most. On ten metallic faces two more held layers moved CO's and O's energies by 0.06 eV on average (2%), and by 0.13 at most.", "notes": ["The energies count from a single molecule, but its vapour can be largely dimers or larger clusters, from which it would bind less strongly."], "adsorption_energy_eV": {"r²SCAN+rVV10": -1.67, "rev-vdW-DF2": -1.24, "vdW-DF2": -1.27}, "agreement": "The 3 functionals agree on the sign. They span 0.43 eV, or 26% of r²SCAN+rVV10's value.", "log10_of_the_desorption_rate_per_s": {"about": "Only an estimate, which takes the binding energy for the barrier. Its prefactor of 1e16 per second is assumed, and could be off by two or three powers of ten. Each 0.1 eV of error in the energy is about another, and r²SCAN+rVV10 mostly binds too strongly, so the true rate is probably higher, and may lie outside the range. A reaction may come first.", "150 °C": {"r²SCAN+rVV10": -4, "range_over_the_functionals": [-4, 1]}, "300 °C": {"r²SCAN+rVV10": 1, "range_over_the_functionals": [1, 5]}}, "in_r²SCAN+rVV10": {"geometry": {"about": "A bond here is a distance within 0.4 Å of the sum of two covalent radii, or 0.3 Å with H.", "binding": "Its Ta is bonded to 1 O of the surface; 1 of its F is bonded to 1 Ru of the surface.", "bonds_to_the_surface": {"adsorbate Ta (which had bonds to 5 F) to surface O (which had bonds to 3 Ru)": {"ang": [2.09], "bond_index_ICOBI": [0.5]}, "adsorbate F (which had bonds to 1 Ta) to surface Ru": {"ang": [2.21], "bond_index_ICOBI": [0.15]}}, "height_of_its_lowest_F_over_the_outermost_O_ang": 0.96, "its_most_changed_bonds_free_and_adsorbed_ang": {"Ta–F": [[1.877, 2.013], [1.842, 1.891], [1.842, 1.89], [1.877, 1.854]]}, "largest_move_in_the_slab_but_for_H_ang": {"O": 0.17}, "shortest_distance_to_its_periodic_images_ang": 7.03}, "parts_of_the_energy_eV": {"straining_the_slab": 0.25, "straining_the_adsorbate": 0.93, "joining_the_two_in_those_shapes": -2.85}, "rVV10's_term_within_the_whole_eV": -0.44, "bader_charges_e": {"net_on_the_adsorbate's_atoms": -0.14, "at_its_closest_bonds_before_and_after": {"adsorbate Ta (which had bonds to 5 F)": [3.2, 3.23], "surface O (which had bonds to 3 Ru)": [-0.93, -1.13], "adsorbate F (which had bonds to 1 Ta)": [-0.66, -0.73], "surface Ru": [-0.01, 0.16]}}, "dipole_of_the_free_adsorbate_debye": 0.01, "work_function_clean_and_covered_eV": [5.29, 5.9], "d_band_centre_of_the_clean_site_from_the_fermi_level_eV": {"Ru": -1.64}, "vibrations": {"about": "Harmonic and unscaled. The slab is fixed but for atoms bonded to the adsorbate (unless 6.5 or more times as heavy as their partner), so some modes are partly the slab's. The zero-point change is with all of it fixed. The adsorbed list has only modes with over 12% of their kinetic energy on the adsorbate, so it may lack the Ta–O stretching against the surface, in which mostly the slab's lighter atom moves. Modes against the surface are rough, and those under 100 cm⁻¹ aren't listed.", "free_per_cm": [738, 713, 711, 660, 649, 280, 279, 237, 204, 203, 104, 102], "adsorbed_per_cm": [719, 683, 644, 610, 538, 435, 294, 263, 227, 216, 198, 194, 178, 164, 148], "change_of_zero_point_energy_on_adsorption_eV": 0.01}, "other_relaxed_structures": [{"binding": "Its Ta is bonded to 1 O of the surface; 2 of its F are each bonded to 1 Ru of the surface. Within the slab 1 Ru–O bond opened.", "closest_bonds": ["adsorbate Ta (which had bonds to 5 F) to surface O (which had bonds to 3 Ru), 1.99 Å", "adsorbate F (which had bonds to 1 Ta) to surface Ru, 2.17 Å"], "energy_from_the_same_zero_eV": -1.51}], "structure": {"about": "In Å, from the slab's nearest atom, with z along the outward normal.", "cell_ang": [[10.788, 0.0, 0.0], [-5.394, 9.343, 0.0], [0.0, 0.0, 28.0]], "adsorbate": ["Ta 0.00 -0.90 1.89", "F 0.00 -1.87 3.47", "F -0.01 -2.62 0.83", "F -1.88 -0.91 1.67", "F 0.01 0.78 2.65", "F 1.88 -0.93 1.66"], "nearest_atoms_of_the_slab": ["O 0.00 0.00 0.00", "Ru -0.01 -3.00 -1.35", "Ru 1.44 -0.73 -1.32", "Ru -1.45 -0.73 -1.32", "Ru -2.72 -2.94 -1.29", "Ru 2.70 -2.94 -1.29", "O -2.71 -4.58 -0.17", "O 2.70 -4.58 -0.17", "Ru 3.96 -0.74 -1.29", "Ru -3.97 -0.74 -1.29", "Ru -1.27 -5.42 -1.28", "Ru 1.27 -5.41 -1.29"]}}, "as_the_other_functionals_relaxed_it": {"rev-vdW-DF2": {"lattice_longer_by_percent": 0.5, "bond_from_its_Ta_to_O_ang": 2.12}, "vdW-DF2": {"lattice_longer_by_percent": 3.6, "bond_from_its_Ta_to_O_ang": 2.14}}, "orbital_levels_from_the_vacuum_eV": {"about": "An empty level within 1.2 eV of the vacuum is left out.", "r²SCAN+rVV10": {"free_adsorbate": {"highest_filled": -10.66, "lowest_empty": -3.19}}}, "runs_below": "They are those on the slab with its adsorbate, and any that ran out of memory. The references' had like inputs, and are left out with their warnings. The first steps were stopped after six on purpose, which the DFT code can call a failure.", "run_times": ["relaxations with a learned potential, and not DFT (74 atoms): 24 s on one shared H100.", "search for poses with the learned potential PET-MAD-S 1.6.0 and D3 (74 atoms): 1,097 s on 16 vCPUs (AMD EPYC).", "r²SCAN+rVV10 first steps from several poses in the DFT code, 3 runs (74 atoms): 402 to 744 s each on 8 vCPUs (AMD EPYC).", "r²SCAN+rVV10 relaxation, 2 runs (74 atoms): 160 to 213 s each on 8 vCPUs (AMD EPYC).", "r²SCAN+rVV10 forces at displaced structures, for vibrations, in the DFT code (74 atoms): 3,416 s on 8 vCPUs (AMD EPYC).", "run in the DFT code that needed more memory: 826 s on 8 vCPUs (Intel Xeon).", "r²SCAN+rVV10 single point (74 atoms): 570 s on 16 vCPUs (Intel Xeon).", "r²SCAN+rVV10 single point (74 atoms): 494 s on 8 vCPUs (AMD EPYC).", "rev-vdW-DF2 relaxation (74 atoms): 414 s on 8 vCPUs (Intel Xeon).", "rev-vdW-DF2 single point (74 atoms): 314 s on 8 vCPUs (Intel Xeon).", "vdW-DF2 relaxation (74 atoms): 164 s on 8 vCPUs (AMD EPYC).", "vdW-DF2 single point (74 atoms): 181 s on 8 vCPUs (Intel Xeon)."]}